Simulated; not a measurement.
{"formula": "YMgAgIn", "space_group": "F-43m", "property": "relaxed structure and formation energy", "method": {"name": "r²SCAN", "program": "dft", "known_error": "On alloys and other crystals with few anions or none in our tests, it missed measured formation enthalpies by 0.05 eV per atom and volumes by 1.5% on average. Its competing phases and elements may have used any of our builds. Put on one zero, their energies agreed within 0.13 meV per atom in nine of ten, but about one magnetic run in fifty ended in another state."}, "notes": ["A learned potential took the relaxation's first steps, and DFT finished it. No distortion of lower symmetry was looked for, except any that an order of spins or orbitals brings, so the crystal may be unstable against one.", "The hull is built from a list of measured and predicted phases of these elements, in the same method. Most of those were relaxed by a learned potential and then loosely by DFT, which in a few left the potential's cell as it was.", "In our tests the cohesive energies of 22 transition metals missed by 0.4 eV per atom on average, and a compound carries its elements' errors in proportion.", "The states at the Fermi level are averaged over about 0.1 eV.", "The formation energy is relative to hcp Y (ferromagnetic in r²SCAN, unlike the real metal; the moments lower that metal by about 40 meV per Y atom), hcp Mg, fcc Ag and tetragonal In.", "Our list of phases has no other structure of this formula, so none was compared."], "values": {"formation_energy_eV_per_atom": -0.408, "energy_above_hull_meV_per_atom": 33, "cohesive_energy_eV_per_atom": 3.18, "band_gap_eV": 0.0, "states_at_fermi_level_per_eV_per_atom": 0.32, "unenhanced_sommerfeld_coefficient_mJ_per_K2_per_mol_of_atoms": 0.76, "density_g_per_cm3": 6.21, "volume_Å3_per_atom": 22.46, "magnetic_order": "none", "dimensions_of_bonding": 3, "is_polar": false, "nearest_neighbours_Å": {"Mg–Ag": 3.08, "Y–Ag": 3.08, "Y–In": 3.08}, "neighbours": {"Y": "4 Ag at 3.08 Å, 4 In at 3.08 Å and 6 Mg at 3.56 Å", "Mg": "4 Ag at 3.08 Å, 4 In at 3.08 Å and 6 Y at 3.56 Å", "Ag": "4 Mg at 3.08 Å, 4 Y at 3.08 Å and 6 In at 3.56 Å", "In": "4 Y at 3.08 Å, 4 Mg at 3.08 Å and 6 Ag at 3.56 Å"}, "lowest_mixture_of_other_formulas": [{"formula": "YAgIn", "space_group": "P-62m", "share_of_atoms": 0.375, "formation_energy_eV_per_atom": -0.513, "structure_is_by_analogy": true}, {"formula": "YMgIn", "space_group": "P-62m", "share_of_atoms": 0.375, "formation_energy_eV_per_atom": -0.524, "structure_is_from": "the Materials Project"}, {"formula": "MgAg", "space_group": "Pm-3m", "share_of_atoms": 0.25, "formation_energy_eV_per_atom": -0.211, "structure_is_from": "the Materials Project"}], "energy_above_that_mixture_meV_per_atom": 33}, "structure": {"cell": {"a": 7.11}, "sites": [["Y", "4a", 0, 0, 0], ["Mg", "4b", 0.5, 0.5, 0.5], ["Ag", "4c", 0.25, 0.25, 0.25], ["In", "4d", 0.75, 0.75, 0.75]], "relaxed_in": "r²SCAN", "before_relaxation": {"source": "a calculated one from the Alexandria database", "space_group": "F-43m", "cell": {"a": 7.144}, "sites": [["Y", "4a", 0, 0, 0], ["Mg", "4b", 0.5, 0.5, 0.5], ["Ag", "4c", 0.25, 0.25, 0.25], ["In", "4d", 0.75, 0.75, 0.75]]}}, "notes_on_the_results": {"notes": ["No lower state came from starting with parallel or opposed spins."]}, "run_times": {"relaxation_and_ground_state": ["The learned potential PET-MAD, first guess at the structure, which DFT may not use (4 atoms): 14 s on 4 vCPUs (AMD EPYC).", "r²SCAN single point, 9 runs: from 4 s (4 atoms, 7×7×7 k-mesh, spin-polarised, light settings) to 20 s (8 atoms, 256 k-points, spin-polarised, light settings) on 4 vCPUs (AMD EPYC), summing to 76 s.", "r²SCAN relaxation, 2 runs (4 atoms): 8 s (432 k-points, 3 steps) and 13 s (13×13×13 k-mesh, 4 steps) on 4 vCPUs (AMD EPYC).", "r²SCAN single point with band energies (4 atoms, 8×8×8 k-mesh, bands at 96 k-points): 8 s on 4 vCPUs (AMD EPYC).", "Together these used 7.9 vCPU-minutes."]}}